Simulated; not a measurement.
{"fragment": "Mo(acac)3", "formula": "MoC15H21O6", "covered_by": "O*, 16 in the cell, or 9.1 a nm²", "abbreviations": {"acac": "acetylacetonate, C5H7O2"}, "face": "Mo(110)", "about": "Part of a network of reactions for the thermal atomic layer deposition of Mo on itself. The slab was cut from the crystal at rev-vdW-DF2's lattice (a = 3.149 Å), and is 6.7 Å thick, with its lowest 50% of atoms held. In rev-vdW-DF2's tests of this slab with Cl, CO and an adatom, a finer k-mesh than the energies' moved an energy of adsorption by up to 0.03 eV (1.5%), a wider cell (where the site was the same) by 0.02 eV (0.8%), and more held layers by 0.02 eV (0.9%), where the percentages are of those energies' mean size. ", "method": "Plane-wave PAW DFT in our DFT code. rev-vdW-DF2 made the structures and vibrations, from starts that learned potentials proposed, and r²SCAN+rVV10, optB88-vdW and RPBE are single points on those structures. optB88-vdW is close kin to rev-vdW-DF2, so their agreement shows little. RPBE has no dispersion, so it binds large fragments too weakly, to the slab and to each other. A star marks what is adsorbed. Energies are electronic, with no zero-point energy unless they say so. PET-MAD ran with D3 dispersion. The slab is Mo100, with its lowest 50 atoms held, in a cell of 1.75 nm² by 27.5 Å, with a dipole correction. Its k-mesh is 2×2 shifted for structures and 3×3 for energies, which are extrapolated from a Gaussian smearing of 0.2 eV. Each energy had a search for lower electronic states. rev-vdW-DF2's also tested for a magnet, and the other methods have spin only where it found one. In a bond or a structure the slab's atoms are marked (s) and the layer's (l), and z is from the slab's highest atom under the layer alone. Atoms count as bonded within 1.22 times the sum of their covalent radii plus 0.1 Å, and hollows of different stacking aren't told apart. Wavenumbers are with the slab held still, so by the reduced mass the stretch of a bond to one of its atoms is too low, by up to about half where that atom is much the lighter. The layer is held still too, so the stretch of a heavy atom's bond to one of its light atoms can be several times too low. The layer's copies are spectators, and whatever the equation names is added to them. Every structure has that same count, which stay whole on the slab but are arranged anew, and its energy is taken against the layer alone, as its own search arranged it, which needn't be the lowest way. What is added can squeeze the spectators into the rest of a small cell, which can cost more than on a wide face at this coverage. Only a metal atom that is added, bare or in a complex, may bond to spectators, and not if one of its ligands is their like. Any other bond to one counts as another species, and so as another step. Whether such a layer would form, or last at a process's temperature, isn't tested here.", "the_layer_alone_in_rev-vdW-DF2": {"copies_by_their_bonds": {"O to 3 Mo": 15, "O to 4 Mo": 1}}, "known_errors": ["Against 9 binding energies of H, O and small molecules on Ru, Rh and Ir, derived from measurements, the mean absolute error was 0.33 eV (29% of the mean size) in rev-vdW-DF2, 0.49 (43%) in r²SCAN+rVV10, 0.33 (29%) in optB88-vdW and 0.29 (25%) in RPBE. In rev-vdW-DF2, all of them were too strong. RPBE's error is mostly that of NH₃ and two alkanes, which it binds too weakly or not at all. In rev-vdW-DF2, 7 differences between them of over 0.2 eV (0.61 on average) were 25% off, and 100% had the right sign. So rev-vdW-DF2 missed our pass mark (0.2 eV and 25%, with differences under 50% off and 85% right in sign). Trends between faces are barely tested. No measured case had a halogen, a precursor or a large ligand, or was on Mo or a compound.", "In all 26 whole reactions that were checked against tabulated enthalpies (of metal halides, carbonyls and RuO₄), all four methods put the way from the gaseous precursor to the film too far uphill, by a mean 1.6 to 1.9 eV a molecule (47% to 57% of the mean size). Their spread doesn't show this error, and how it's shared among the steps is unknown.", "That check is of clean faces. Among spectators only two values were checked, water's binding among O on Ru and CO's barrier to burning among O on Rh (with 0.44 of a layer, against the measured 0.5), and the mean absolute error was 0.18 eV (20% of the mean size) in rev-vdW-DF2, 0.33 (37%) in r²SCAN+rVV10, 0.18 (21%) in optB88-vdW and 0.27 (30%) in RPBE. These are too few for a pass.", "A lower arrangement may exist. A fragment that is no step's reactant has seldom had such a start.", "Of 161 random states and tops on covered faces, a search twice as long from another seed found one lower by over 0.1 eV for 29 (18%), by 1.12 eV at most, and only a higher one for 25. It found one for 1 of the 2 that had none.", "In 14 random cases with no spin in the narrower cells, VASP's r²SCAN+rVV10 gave the saddles' heights over their two ends within 0.008 eV of this program's on average (1.0% of their mean size), and 0.04 eV at worst."], "search": "The learned potential PET-MAD relaxed 56 starts, and then 48 changes to the lowest. The starts brought the free molecule down onto the layer or into a hole in it, or took its poses from the clean face, so a lower form may lie behind a barrier. Some were set aside, as it broke up (1 start). Another learned potential relaxed the lowest again. DFT relaxed 4 of the proposed structures.", "reaction": "Mo(acac)3(g) → Mo(acac)3*", "its_energy_eV": {"covered": {"rev-vdW-DF2": -4.54, "r²SCAN+rVV10": -4.73, "optB88-vdW": -4.57, "RPBE": 0.4, "range": "5.13 eV, 144% of their mean size (0.19 eV without RPBE)", "signs": "differ, but only by RPBE's"}, "clean": {"rev-vdW-DF2": -6.83, "r²SCAN+rVV10": -7.29, "optB88-vdW": -6.5, "RPBE": -1.99}}, "rise_from_the_clean_face_eV": {"rev-vdW-DF2": 2.29, "r²SCAN+rVV10": 2.56, "optB88-vdW": 1.93, "RPBE": 2.39, "range": "0.63 eV, 27% of their mean size (0.63 eV without RPBE)", "signs": "agree"}, "entrance": "PET-MAD pressed the molecule through the layer onto the slab and lifted it off in several ways, and DFT relaxed only the highest point of the lowest one or two, with the height of its centre held and springs that keep its bonds from stretching far, which can raise it. A point whose layer then moved by over 0.8 Å is passed over, so the easiest way in may be lower. It lay 3.2 Å from the slab, and at -1.13 eV against the free molecule in rev-vdW-DF2. So no clear barrier over the gas was seen, but the potential may hide one further in. The layer moved by up to 0.5 Å in that relaxation, so a point further in may lie higher.", "in_rev-vdW-DF2": {"bonded": "Mo to 4 Mo; O to 1 Mo (×4); C to 1 Mo (×2); O to 3 Mo", "bonded_on_the_clean_face": "Mo to 4 Mo; H to 1 Mo (×3); C to 2 Mo; O to 1 Mo (×5); C to 1 Mo (×5); C to 3 Mo (×2)", "bonds_to_the_slab_Å": {"Mo1–Mo(s)": [2.63, 2.66, 2.85, 2.96], "O7–Mo(s)": [2.22], "C8–Mo(s)": [2.45], "C10–Mo(s)": [2.38], "O15–Mo(s)": [2.11], "O21–Mo(s)": [2.16, 2.31, 2.34], "O29–Mo(s)": [2.23], "O43–Mo(s)": [2.27]}, "own_bonds_Å": {"C2–C6": 1.5, "Mo1–O7": 2.07, "C6–O7": 1.34, "C6–C8": 1.4, "C8–C10": 1.46, "C10–C11": 1.52, "Mo1–O15": 2.06, "C10–O15": 1.41, "C16–C20": 1.49, "C20–O21": 1.34, "C20–C22": 1.39, "C22–C24": 1.4, "C24–C25": 1.49, "Mo1–O29": 2.13, "C24–O29": 1.32, "C30–C34": 1.5, "Mo1–O35": 2.11, "C34–O35": 1.28, "C34–C36": 1.4, "C36–C38": 1.4, "C38–C39": 1.49, "Mo1–O43": 2.1, "C38–O43": 1.32}, "bader_charge_e": -1.15, "bader_charges_e": {"Mo1": 1.36, "C2": 0.04, "C6": 0.57, "O7": -1.15, "C8": -0.15, "C10": 0.29, "C11": 0.03, "O15": -1.08, "C16": 0.01, "C20": 0.62, "O21": -1.17, "C22": -0.01, "C24": 0.66, "C25": 0.01, "O29": -1.18, "C30": 0.02, "C34": 0.75, "O35": -1.14, "C36": -0.03, "C38": 0.64, "C39": 0.0, "O43": -1.17}, "work_function_eV": {"the_layer_alone": 5.62, "with_it": 3.94}, "wavenumbers_cm-1": "39 57 68 69 82 86 95 104 111 118 140 147 153 156 165 179 191 205 208 211 216 221 224 230 235 246 252 260 264 276 278 298 305 314 335 369 385 390 427 441 449 464 489 495 518 532 556 560 576 589 629 632 653 659 773 785 797 877 880 886 918 919 943 947 986 988 992 995 1004 1007 1010 1012 1013 1021 1024 1059 1154 1179 1192 1194 1237 1266 1300 1317 1332 1340 1344 1346 1348 1349 1351 1353 1401 1406 1413 1414 1417 1420 1421 1423 1427 1434 1440 1443 1458 1489 1529 1534 2905 2906 2922 2931 2935 2948 2987 2991 3001 3004 3009 3022 3045 3051 3052 3060 3069 3071 3073 3085 3116", "to_the_nearest_spectators_Å": ["H13–O(l) 2.16", "H42–O(l) 2.21", "H19–O(l) 2.22"], "structure_Å": "Mo1 0.00 0.00 1.85; C2 2.62 -2.95 3.43; H3 3.55 -2.39 3.27; H4 2.82 -4.02 3.31; H5 2.27 -2.78 4.46; C6 1.54 -2.49 2.51; O7 1.65 -1.23 2.06; C8 0.39 -3.27 2.35; H9 0.50 -4.27 2.78; C10 -1.00 -2.93 2.07; C11 -1.95 -3.58 3.07; H12 -1.71 -3.19 4.07; H13 -2.99 -3.35 2.85; H14 -1.82 -4.67 3.07; O15 -1.34 -1.57 1.88; C16 1.63 5.99 3.45; H17 1.79 5.84 4.52; H18 0.65 6.45 3.28; H19 2.37 6.71 3.06; C20 1.72 4.71 2.71; O21 1.51 4.78 1.39; C22 2.09 3.54 3.36; H23 2.54 3.71 4.34; C24 1.98 2.18 3.02; C25 2.79 1.17 3.77; H26 3.30 1.63 4.63; H27 2.20 0.31 4.08; H28 3.57 0.80 3.08; O29 1.20 1.75 2.05; C30 -0.61 -0.35 6.21; H31 0.41 -0.09 6.54; H32 -1.34 0.06 6.91; H33 -0.67 -1.45 6.22; C34 -0.82 0.14 4.80; O35 0.04 -0.27 3.95; C36 -1.90 0.98 4.51; H37 -2.53 1.28 5.35; C38 -2.30 1.49 3.27; C39 -3.47 2.40 3.21; H40 -3.83 2.64 4.21; H41 -3.23 3.33 2.68; H42 -4.30 1.93 2.65; O43 -1.69 1.22 2.13; Mo(s) 0.97 1.47 -0.15; Mo(s) 1.67 -1.12 -0.16; Mo(s) -1.79 1.27 -0.13; Mo(s) -1.02 -1.30 -0.19; Mo(s) -0.19 -3.85 0.03; Mo(s) 0.06 3.94 -0.22; Mo(s) 2.77 3.99 -0.18; Mo(s) 1.76 6.55 -0.11; O(l) -4.10 -2.98 1.02; O(l) -5.81 2.14 1.06; O(l) 3.19 7.40 1.11"}, "run_times": ["a search for a fragment's layers with the learned potential PET-MAD (137 atoms): 3,365 s on 16 vCPUs (AMD EPYC).", "anneals by molecular dynamics, and relaxations with a learned potential, and not DFT (116 atoms): 121 s on one shared H100.", "relaxations with a learned potential, and not DFT, 2 runs (116 to 159 atoms): 2 s each on one shared H100.", "rev-vdW-DF2 relaxation of a slab in our DFT code, 8 runs (116 to 159 atoms): 97 to 4,380 s each on 16 vCPUs (AMD EPYC, Intel Xeon).", "rev-vdW-DF2 single point on a slab in our DFT code, with a search for lower electronic states, 3 runs (116 atoms): 69 to 389 s each on 16 vCPUs (AMD EPYC, Intel Xeon).", "a search for a fragment's poses with the learned potential PET-MAD (143 atoms): 2,936 s on 16 vCPUs (AMD EPYC).", "a search for a fragment's poses among spectators with the learned potential PET-MAD (159 atoms): 2,189 s on 16 vCPUs (Intel Xeon).", "a run of our DFT code that needed more memory, 5 runs (116 to 159 atoms): 168 to 1,521 s each on 16 vCPUs (AMD EPYC, Intel Xeon).", "rev-vdW-DF2 single point on a slab in our DFT code, with a search for lower electronic states, 5 runs (116 to 159 atoms): 308 to 854 s each on 32 vCPUs (AMD EPYC, Intel Xeon).", "r²SCAN+rVV10 single point on a slab in our DFT code, with a search for lower electronic states, 3 runs (116 to 159 atoms): 442 to 479 s each on 16 vCPUs (AMD EPYC).", "optB88-vdW single point on a slab in our DFT code, with a search for lower electronic states, 3 runs (116 to 159 atoms): 123 to 381 s each on 16 vCPUs (AMD EPYC, Intel Xeon).", "RPBE single point on a slab in our DFT code, with a search for lower electronic states, 3 runs (116 to 159 atoms): 114 to 218 s each on 16 vCPUs (AMD EPYC, Intel Xeon).", "rev-vdW-DF2 force constants of an adsorbate by finite differences in our DFT code, 8 runs (159 atoms): 1,351 to 4,190 s each on 16 vCPUs (AMD EPYC, Intel Xeon).", "rev-vdW-DF2 relaxation with a molecule's height held in our DFT code, with the learned potential PET-MAD choosing the steps (159 atoms): 1,754 s on 16 vCPUs (AMD EPYC).", "rev-vdW-DF2 relaxation with a molecule's height held in our DFT code, with the learned potential PET-MAD choosing the steps (159 atoms): 1,165 s on 32 vCPUs (AMD EPYC).", "r²SCAN+rVV10 single point on a slab in our DFT code, with a search for lower electronic states (159 atoms): 460 s on 32 vCPUs (AMD EPYC).", "optB88-vdW single point on a slab in our DFT code, with a search for lower electronic states (159 atoms): 419 s on 32 vCPUs (AMD EPYC).", "RPBE single point on a slab in our DFT code, with a search for lower electronic states (159 atoms): 240 s on 32 vCPUs (AMD EPYC)."]}